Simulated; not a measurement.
{"material": "amorphous SiO₂/largely crystalline HfO₂ with an oxide layer of 75% Zr and 25% Sc", "family": "dipole layers between amorphous silica and largely crystalline hafnia", "design": {"dopant": "Zr", "codopant": "Sc", "share": 25}, "added_cations_1e14_per_cm2": {"Sc": 1.81, "Zr": 5.44}, "method": "Learned potentials made this structure. NEP89 quenched the two films, and PET-MAD relaxed them, and then, with every mass set to 25 u, melted the middle of the stack at 5000 K, held it at 3200 K for 4.5 ps, cooled it to 1400 K in 9 ps and then to 100 K, and relaxed it. r²SCAN at 500 eV (PAW, Γ point, dipole correction) then relaxed it for up to 12 steps, towards 0.12 eV/Å. Atoms tagged 0 stayed where the potentials put them, and those tagged 2 moved as one body. The undoped stacks' and crystalline oxides' values were calculated beforehand in the DFT code, with the same PAW files. A threshold shift is the vacuum step of a blank, which is the same stack with a layer of HfO₂, less this stack's.", "check_against_measurements": "This method missed its check: for six elements, differences between mean shifts were 0.32 V off, where 0.25 was allowed and predicting no change gives 0.44. That supports a large change's direction, and not its size. The other quantities are unchecked. Measured with Sc alone, in other stacks: −0.05 V for a whole film of its oxide, with fixed charge taken out (Adachi et al., ECS Transactions 11(4), 157, 2007). No measured shift was compared for Zr.", "limits": "There is no silicon channel, gate metal or fixed charge, and the layer was put at the interface by hand. The potentials have no explicit long-range electrostatics. PET-MAD's energies favour large dipoles more than r²SCAN's do, so it probably exaggerates differences between layers. The slab's free faces can set its gap. The melt's height is fixed by an assumed volume for each oxide, which the added thickness mostly repeats.", "note": "This is one small glass. Its step scatters from glass to glass by 0.6 to 1.2 V, depending on the layer, so only the mean of many is a prediction. A state's shares are as the DFT code divides it among the atoms, and another division would give other shares.", "zero_of_the_shifts": "The blank only adds HfO₂ to HfO₂, which should shift nothing, yet its vacuum step lies 0.26 ± 0.05 V from that of the stack with no layer, for an unknown cause. So the zero of these shifts is unsure by about that much, and those from the blank were mostly more negative than the measured ones. This layer's mean shift is negative from the blank and positive from the stack with no layer, so the calculation doesn't show which way it moves a threshold.", "threshold_shift_of_all_cells_V": {"mean": -0.095, "standard_error": 0.066, "cells": 127, "mean_from_the_stack_with_no_layer": 0.167}, "r2SCAN": {"vacuum_step_hafnia_less_silica_eV": -0.889, "slab_gap_eV": 3.396, "highest_filled_state_shares": {"O": 0.96, "Si": 0.0, "Hf": 0.02, "Zr": 0.01, "Sc": 0.01}, "lowest_empty_state_shares": {"O": 0.34, "Si": 0.02, "Hf": 0.0, "Zr": 0.62, "Sc": 0.02}, "threshold_shift_V": -0.256, "largest_force_left_eV_per_angstrom": 0.11, "dopants": {"Sc": {"effective_coordination_number": 4.24, "oxygen_bond_angstrom": 2.042, "share_of_its_oxygens_on_Si": 0.0, "share_of_its_oxygens_on_Hf": 0.9}, "Zr": {"effective_coordination_number": 4.87, "oxygen_bond_angstrom": 2.065, "share_of_its_oxygens_on_Si": 0.45, "share_of_its_oxygens_on_Hf": 0.62}}, "Si_O_Si_bridges": 40, "oxygens_on_one_Si": 16, "O_O_bonds": 0}, "structure_from_the_learned_potentials": {"cell_angstrom": [10.5, 10.5, 29.0], "elements": "O O O O O O O O O Si O O Si Si O Si Si Si O O O O O O O Si O O O O O Si O O O O O O O O O O Si Si Si O Si O O O Si O O O Si Si O O Si Si Si O Si O Si Si O O Si O Si Si O Hf O O Hf Hf Hf O O Hf Hf O O O O Hf O O O O Hf Hf Hf Hf Hf O O O O Hf Hf O O O Hf O Hf O O O Hf Hf O O Hf O O Hf O Hf O O O Hf Hf O O O O O O Hf O O O O O O O O O O O O O O O Zr O Zr Zr Zr O Sc O O O Zr O O O Zr O Sc O", "tags": "01101110110101000101001000100111001000011100110111111101000100000100111121112212122111121122111111222112222212221121222222121221111122122212111111111111111111111111111", "positions_angstrom": [[2.528, 2.356, 7.768], [5.331, 0.117, 12.385], [0.258, 3.706, 16.539], [9.384, 2.866, 5.495], [1.418, 2.209, 10.094], [8.176, 4.034, 11.867], [7.34, 6.432, 11.583], [5.701, 1.542, 8.153], [4.077, 2.124, 10.298], [2.425, 8.668, 9.42], [9.777, 0.232, 5.765], [2.519, 7.86, 10.816], [1.121, 2.605, 8.542], [8.697, 0.865, 16.256], [4.651, 5.591, 5.225], [5.046, 5.304, 8.38], [5.757, 1.38, 6.54], [10.214, 9.666, 9.682], [10.267, 6.33, 7.581], [7.463, 10.472, 15.816], [6.161, 8.542, 7.883], [0.676, 4.146, 8.385], [6.432, 5.601, 13.977], [8.3, 8.687, 6.213], [2.06, 7.514, 8.366], [2.782, 2.344, 6.149], [2.712, 1.671, 12.507], [6.246, 7.569, 5.44], [6.214, 5.723, 7.348], [10.156, 8.445, 10.759], [1.333, 9.857, 9.39], [9.779, 3.508, 15.31], [2.756, 3.814, 5.461], [6.211, 10.37, 6.066], [6.722, 2.175, 10.513], [10.495, 1.789, 7.7], [9.468, 9.701, 8.219], [2.093, 6.323, 6.056], [4.251, 1.66, 5.927], [3.906, 9.188, 9.034], [9.499, 0.405, 10.46], [5.998, 8.786, 10.508], [6.706, 8.83, 6.386], [8.045, 3.649, 6.082], [6.247, 9.359, 12.008], [2.593, 4.136, 11.367], [3.29, 5.213, 6.044], [4.718, 6.0, 12.107], [0.102, 2.803, 14.108], [4.828, 6.673, 9.284], [2.698, 2.528, 11.078], [5.486, 4.041, 9.256], [8.425, 1.579, 12.494], [9.873, 6.177, 12.242], [1.117, 7.121, 7.095], [7.341, 2.642, 11.936], [1.428, 1.684, 5.5], [7.371, 4.934, 5.253], [9.78, 4.975, 8.347], [9.037, 0.179, 11.998], [6.162, 5.963, 5.742], [6.855, 2.518, 6.105], [9.676, 9.382, 6.649], [8.59, 4.231, 7.522], [10.389, 1.69, 6.069], [5.253, 8.284, 9.175], [3.717, 4.89, 7.574], [0.492, 8.458, 6.403], [6.146, 6.499, 12.691], [9.176, 5.336, 9.815], [5.463, 2.427, 9.513], [8.68, 5.502, 11.36], [3.545, 9.084, 23.775], [5.442, 1.04, 19.421], [10.299, 0.208, 20.089], [6.819, 2.566, 19.874], [1.796, 2.683, 23.344], [1.797, 7.932, 23.342], [6.441, 4.126, 18.65], [7.048, 6.643, 23.711], [3.542, 0.5, 20.053], [3.546, 5.268, 22.244], [5.297, 7.931, 23.343], [5.58, 10.415, 17.86], [9.483, 8.797, 17.227], [2.807, 1.808, 15.092], [5.262, 7.811, 17.79], [0.05, 0.019, 22.244], [8.69, 3.921, 18.847], [8.799, 0.945, 17.926], [0.044, 3.834, 23.768], [5.295, 9.399, 21.955], [1.67, 1.159, 19.423], [5.859, 9.177, 16.326], [5.512, 7.165, 19.636], [8.92, 9.434, 19.096], [3.575, 2.964, 16.696], [4.89, 5.451, 18.802], [0.047, 6.644, 23.711], [3.548, 1.394, 23.717], [1.797, 4.148, 21.953], [4.58, 1.409, 13.844], [0.836, 9.228, 16.51], [8.799, 9.402, 21.951], [1.799, 1.421, 21.763], [8.8, 6.673, 21.757], [8.796, 2.681, 23.337], [0.047, 9.086, 23.768], [8.79, 2.03, 19.711], [7.044, 3.832, 23.764], [5.293, 1.42, 21.757], [7.048, 1.392, 23.708], [8.875, 6.332, 19.573], [0.503, 4.218, 18.439], [5.296, 6.67, 21.759], [6.722, 4.61, 16.766], [5.295, 2.682, 23.338], [8.796, 4.151, 21.95], [8.802, 1.423, 21.755], [0.046, 5.267, 22.242], [1.799, 6.67, 21.759], [7.047, 0.016, 22.242], [7.536, 7.945, 19.354], [3.547, 3.835, 23.77], [10.213, 0.516, 15.654], [7.046, 5.268, 22.242], [3.547, 0.017, 22.248], [0.098, 5.442, 20.17], [7.223, 7.719, 15.933], [9.584, 6.058, 17.705], [3.52, 7.49, 19.687], [10.168, 7.991, 19.723], [1.799, 9.396, 21.951], [8.798, 7.934, 23.339], [7.305, 0.11, 20.077], [3.546, 6.643, 23.714], [0.047, 1.393, 23.714], [5.294, 4.149, 21.948], [1.854, 7.742, 17.339], [7.047, 9.084, 23.768], [6.18, 2.745, 13.085], [2.174, 2.681, 18.161], [7.004, 5.551, 20.114], [4.158, 7.716, 15.633], [8.89, 4.847, 14.998], [1.863, 9.65, 14.687], [2.066, 7.122, 13.202], [5.805, 8.1, 13.02], [10.15, 7.849, 14.709], [8.913, 6.893, 15.995], [8.48, 2.454, 15.658], [2.874, 6.083, 11.679], [3.567, 6.572, 17.369], [6.814, 3.93, 14.973], [7.852, 9.57, 12.191], [1.562, 7.109, 19.624], [2.046, 5.487, 18.543], [4.964, 2.668, 18.198], [4.705, 10.195, 14.87], [0.189, 7.94, 12.759], [0.24, 2.676, 19.747], [1.44, 10.448, 17.897], [3.541, 4.836, 16.321], [1.121, 1.096, 14.132], [10.36, 10.232, 12.871], [3.535, 8.616, 14.158], [5.234, 2.614, 15.374]]}, "structure_after_r2SCAN": {"cell_angstrom": [10.5, 10.5, 29.0], "elements": "O O O O O O O O O Si O O Si Si O Si Si Si O O O O O O O Si O O O O O Si O O O O O O O O O O Si Si Si O Si O O O Si O O O Si Si O O Si Si Si O Si O Si Si O O Si O Si Si O Hf O O Hf Hf Hf O O Hf Hf O O O O Hf O O O O Hf Hf Hf Hf Hf O O O O Hf Hf O O O Hf O Hf O O O Hf Hf O O Hf O O Hf O Hf O O O Hf Hf O O O O O O Hf O O O O O O O O O O O O O O O Zr O Zr Zr Zr O Sc O O O Zr O O O Zr O Sc O", "tags": "01101110110101000101001000100111001000011100110111111101000100000100111121112212122111121122111111222112222212221121222222121221111122122212111111111111111111111111111", "positions_angstrom": [[2.528, 2.356, 7.768], [5.446, 0.108, 12.221], [0.383, 3.547, 16.255], [9.384, 2.866, 5.495], [1.448, 2.203, 10.079], [8.284, 4.028, 11.844], [7.455, 6.443, 11.574], [5.701, 1.542, 8.153], [4.15, 2.087, 10.255], [2.4, 8.683, 9.429], [9.777, 0.232, 5.765], [2.38, 7.955, 10.886], [1.121, 2.605, 8.542], [8.805, 0.756, 15.984], [4.651, 5.591, 5.225], [5.046, 5.304, 8.38], [5.757, 1.38, 6.54], [10.245, 9.697, 9.639], [10.267, 6.33, 7.581], [7.587, 10.36, 15.504], [6.161, 8.542, 7.883], [0.676, 4.146, 8.385], [6.48, 5.556, 13.89], [8.3, 8.687, 6.213], [2.06, 7.514, 8.366], [2.782, 2.344, 6.149], [2.789, 1.589, 12.391], [6.246, 7.569, 5.44], [6.214, 5.723, 7.348], [10.174, 8.453, 10.66], [1.353, 9.902, 9.311], [9.888, 3.4, 15.031], [2.756, 3.814, 5.461], [6.211, 10.37, 6.066], [6.85, 2.201, 10.398], [10.495, 1.789, 7.7], [9.468, 9.701, 8.219], [2.093, 6.323, 6.056], [4.251, 1.66, 5.927], [3.908, 9.165, 9.093], [9.558, 0.46, 10.391], [6.082, 8.703, 10.466], [6.706, 8.83, 6.386], [8.045, 3.649, 6.082], [6.363, 9.34, 11.929], [2.714, 4.09, 11.311], [3.29, 5.213, 6.044], [4.808, 6.082, 11.992], [0.216, 2.717, 13.818], [4.784, 6.668, 9.275], [2.767, 2.489, 11.014], [5.502, 4.057, 9.259], [8.472, 1.559, 12.44], [10.036, 6.182, 12.145], [1.117, 7.121, 7.095], [7.435, 2.642, 11.84], [1.428, 1.684, 5.5], [7.371, 4.934, 5.253], [9.78, 4.975, 8.347], [9.113, 0.182, 11.923], [6.162, 5.963, 5.742], [6.855, 2.518, 6.105], [9.676, 9.382, 6.649], [8.59, 4.231, 7.522], [10.389, 1.69, 6.069], [5.258, 8.269, 9.171], [3.717, 4.89, 7.574], [0.492, 8.458, 6.403], [6.234, 6.505, 12.644], [9.192, 5.338, 9.794], [5.527, 2.44, 9.495], [8.785, 5.51, 11.357], [3.68, 8.9, 23.466], [5.581, 0.884, 19.149], [10.443, 0.035, 19.787], [6.97, 2.395, 19.626], [1.931, 2.499, 23.036], [1.932, 7.748, 23.034], [6.575, 3.96, 18.422], [7.183, 6.459, 23.402], [3.675, 0.335, 19.744], [3.68, 5.084, 21.935], [5.432, 7.747, 23.034], [5.752, 10.278, 17.58], [9.624, 8.653, 16.958], [2.929, 1.714, 14.942], [5.391, 7.674, 17.504], [0.185, -0.166, 21.935], [8.814, 3.763, 18.566], [8.896, 0.796, 17.645], [0.179, 3.649, 23.459], [5.43, 9.214, 21.646], [1.799, 0.998, 19.129], [5.992, 9.042, 16.053], [5.643, 7.003, 19.339], [9.046, 9.265, 18.821], [3.715, 2.874, 16.491], [5.018, 5.297, 18.522], [0.182, 6.46, 23.402], [3.683, 1.209, 23.408], [1.932, 3.963, 21.644], [4.688, 1.34, 13.709], [0.956, 9.079, 16.208], [8.934, 9.218, 21.642], [1.934, 1.237, 21.454], [8.935, 6.489, 21.448], [8.931, 2.497, 23.029], [0.182, 8.901, 23.46], [8.929, 1.872, 19.427], [7.179, 3.648, 23.455], [5.428, 1.235, 21.448], [7.183, 1.208, 23.399], [9.01, 6.163, 19.272], [0.641, 4.057, 18.156], [5.431, 6.486, 21.45], [6.9, 4.526, 16.574], [5.43, 2.498, 23.029], [8.931, 3.966, 21.641], [8.937, 1.238, 21.446], [0.181, 5.083, 21.934], [1.934, 6.485, 21.451], [7.182, -0.168, 21.933], [7.672, 7.766, 19.038], [3.682, 3.65, 23.462], [10.332, 0.424, 15.415], [7.181, 5.083, 21.934], [3.682, -0.168, 21.94], [0.237, 5.272, 19.866], [7.381, 7.605, 15.67], [9.746, 5.9, 17.414], [3.645, 7.336, 19.371], [10.293, 7.819, 19.433], [1.934, 9.212, 21.642], [8.933, 7.75, 23.03], [7.436, -0.076, 19.79], [3.681, 6.458, 23.406], [0.182, 1.208, 23.406], [5.429, 3.964, 21.64], [1.982, 7.617, 17.038], [7.182, 8.899, 23.459], [6.22, 2.747, 12.917], [2.314, 2.565, 17.931], [7.14, 5.389, 19.831], [4.306, 7.585, 15.347], [9.007, 4.743, 14.731], [1.964, 9.517, 14.352], [2.229, 6.945, 13.124], [5.93, 8.113, 12.981], [10.327, 7.799, 14.505], [9.066, 6.781, 15.733], [8.595, 2.352, 15.404], [2.964, 6.042, 11.557], [3.701, 6.453, 17.074], [6.923, 3.853, 14.797], [7.956, 9.554, 12.095], [1.69, 6.946, 19.324], [2.174, 5.344, 18.219], [5.091, 2.528, 17.983], [4.79, 10.107, 14.679], [0.419, 7.956, 12.588], [0.367, 2.511, 19.459], [1.572, 10.339, 17.566], [3.713, 4.72, 16.02], [1.249, 1.026, 13.951], [10.467, 10.216, 12.717], [3.688, 8.51, 13.9], [5.394, 2.479, 15.232]]}, "run_times": ["melt and quench of 2 cells with the learned potential PET-MAD, 64 runs (167 atoms): 2,352 to 5,204 s each on 4 vCPUs (AMD EPYC, Intel Xeon).", "r²SCAN relaxation, 128 runs (167 atoms): 99 to 1,208 s each on 16 vCPUs (AMD EPYC, Intel Xeon).", "HSE06 single point, 4 runs (167 atoms): 460 to 646 s each on 16 vCPUs (AMD EPYC)."]}